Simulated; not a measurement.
{"formula": "MgZnS2", "space_group": "Cm", "property": "relaxed structure and formation energy", "method": {"name": "r²SCAN", "program": "dft", "known_error": "On compounds other than oxides and halides in our tests, it missed measured formation enthalpies by 0.06 eV per atom and volumes by 1.6% on average. Its competing phases and elements may have used any of our builds. Put on one zero, their energies agreed within 0.13 meV per atom in nine of ten, but about one magnetic run in fifty ended in another state."}, "notes": ["A learned potential took the relaxation's first steps, and DFT finished it. No distortion of lower symmetry was looked for, except any that an order of spins or orbitals brings, so the crystal may be unstable against one.", "The hull is built from a list of measured and predicted phases of these elements, in the same method. Most of those were relaxed by a learned potential and then loosely by DFT, which in a few left the potential's cell as it was.", "A label such as Mg1 counts that element's sites, in the structure's order.", "The formation energy is relative to hcp Mg, hcp Zn and orthorhombic S₈.", "The gap in r²SCAN is typically 20 to 30% too narrow, by our tests."], "caution": "Some of these results are doubtful; see the notes after them.", "values": {"formation_energy_eV_per_atom": -1.302, "energy_above_hull_meV_per_atom": 28, "cohesive_energy_eV_per_atom": 3.57, "band_gap_eV": 3.3, "gap_is_direct": true, "least_direct_gap_eV": 3.3, "density_g_per_cm3": 3.03, "volume_Å3_per_atom": 21.09, "magnetic_order": "none", "dimensions_of_bonding": 3, "is_polar": true, "nearest_neighbours_Å": {"Zn–S": 2.34, "Mg–S": 2.43}, "neighbours": {"Mg1 and Mg2": "4 S at 2.43 to 2.45 Å [MgS₄ tetrahedron]", "Zn1 and Zn2": "4 S at 2.34 to 2.36 Å [ZnS₄ tetrahedron]", "S1 and S3": "2 Zn at 2.34 to 2.36 Å and 2 Mg at 2.43 to 2.45 Å", "S2": "1 Zn at 2.34 Å and 3 Mg (2 at 2.43 and 1 at 2.44 Å)", "S4": "3 Zn (1 at 2.34 and 2 at 2.36 Å) and 1 Mg at 2.45 Å"}, "shortest_distances_of_other_pairs_Å": {"Zn–Zn": 3.86, "Mg–Zn": 3.86, "Mg–Mg": 3.9}, "lowest_mixture_of_other_formulas": [{"formula": "MgS", "space_group": "Fm-3m", "share_of_atoms": 0.5, "formation_energy_eV_per_atom": -1.677, "structure_is_from": "the Materials Project"}, {"formula": "ZnS", "space_group": "F-43m", "share_of_atoms": 0.5, "formation_energy_eV_per_atom": -0.982, "structure_is_from": "the Materials Project"}], "energy_above_that_mixture_meV_per_atom": 28}, "structure": {"cell": {"a": 12.955, "b": 3.899, "c": 6.781, "beta": 99.9}, "sites": [["Mg", "2a", 0, 0, 0], ["Mg", "2a", 0.2462, 0, 0.7398], ["Zn", "2a", 0.4947, 0, 0.4924], ["Zn", "2a", 0.7485, 0, 0.249], ["S", "2a", 0.1913, 0, 0.0678], ["S", "2a", 0.4372, 0, 0.8008], ["S", "2a", 0.6784, 0, 0.5451], ["S", "2a", 0.9322, 0, 0.3161]], "relaxed_in": "r²SCAN", "before_relaxation": {"source": "a calculated one from the Alexandria database", "space_group": "Cm", "cell": {"a": 13.066, "b": 3.932, "c": 6.832, "beta": 99.92}, "sites": [["Mg", "2a", 0, 0, 0], ["Mg", "2a", 0.2468, 0, 0.7399], ["Zn", "2a", 0.4953, 0, 0.4931], ["Zn", "2a", 0.7485, 0, 0.2484], ["S", "2a", 0.1909, 0, 0.0666], ["S", "2a", 0.4373, 0, 0.8017], ["S", "2a", 0.6792, 0, 0.5461], ["S", "2a", 0.9325, 0, 0.3158]]}}, "notes_on_the_results": {"notes": ["Through its 4 S, each Mg shares corners with 5 Mg (Mg–S–Mg 106 to 109°) and 7 Zn. Through its 4 S, each Zn shares corners with 7 Mg and 5 Zn (Zn–S–Zn 110 to 114°).", "Another structure of this formula, one from the Materials Project in space group P-4m2, lies 3 meV per atom above the crystal, which counts as a tie, and has nearly the same volume.", "No moments survive from a start with parallel spins.", "The band gap is direct, at Γ."]}, "run_times": {"relaxation_and_ground_state": ["The learned potential PET-MAD, first guess at the structure, which DFT may not use (8 atoms): 18 s on 4 vCPUs (AMD EPYC).", "r²SCAN single point, 2 runs (8 atoms): 15 s (60 k-points, spin-polarised) and 18 s (240 k-points) on 4 vCPUs (AMD EPYC).", "r²SCAN relaxation (8 atoms, 60 k-points, 4 steps): 14 s on 4 vCPUs (AMD EPYC).", "r²SCAN single point with band energies, 2 runs (8 atoms, 60 k-points): 7 s (bands at 5 k-points) and 18 s (bands at 112 k-points) on 4 vCPUs (AMD EPYC).", "Together these used 6.0 vCPU-minutes."]}}